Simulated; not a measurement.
{"formula": "Pd5AlI2", "space_group": "I4/mmm", "property": "plasma frequency and Fermi velocity", "method": {"name": "r²SCAN+rVV10", "program": "The DFT code and BoltzTraP2 26.3.1", "known_error": "In our tests on 28 metals, its plasma frequencies missed the measured ones by 13% in the median and were mostly too high, most of all in the magnets Fe and FeSn, at 1.7 and 2.6 times the measured."}, "notes": ["BoltzTraP2 interpolated the bands from 302 irreducible k-points. The sums over the Fermi surface are at 300 K, without spin–orbit coupling. The plasma frequency is Drude's, unscreened. All electrons are taken to have one mean free path λ, which isn't calculated. Correlations that make electrons heavier are left out."], "values": {"plasma_frequency_eV": 2.28, "rms_fermi_velocity_1e5_m_per_s": 3.42, "resistivity_times_mean_free_path_1e-16_ohm_m2": 36.9, "lowest_plasma_frequency_eV": 1.32, "highest_plasma_frequency_eV": 2.64, "resistivity_times_mean_free_path_along_best_axis_1e-16_ohm_m2": 28.9, "resistivity_times_mean_free_path_along_worst_axis_1e-16_ohm_m2": 82.6}, "structure": {"cell": {"a": 4.039, "c": 19.863}, "sites": [["Pd", "2a", 0, 0, 0], ["Pd", "8g", 0, 0.5, 0.0876], ["Al", "2b", 0, 0, 0.5], ["I", "4e", 0, 0, 0.1817]], "relaxed_in": "r²SCAN+rVV10", "starting_structure": "a measured one from the Crystallography Open Database"}, "ground_state": {"method": "r²SCAN+rVV10", "program": "dft", "energy_above_hull_meV_per_atom": 6, "magnetic_order": "none"}, "notes_on_the_results": {"notes": ["The plasma frequency is 2.64 eV in the ab plane and 1.32 along c, with a root mean square of 2.28. On their own k-mesh, these sums have 0.35 states per eV and atom at the Fermi level.", "The resistivity times λ is 28.9 × 10⁻¹⁶ Ω m² in the ab plane and 82.6 along c, with a harmonic mean of 36.9."]}, "run_times": {"this_property": ["r²SCAN+rVV10 single point with band energies (8 atoms, 288 k-points, bands at 60 k-points): 16 s on 4 vCPUs (AMD EPYC).", "r²SCAN+rVV10 single point with band energies, 4 runs (8 atoms, 288 k-points): from 8 s (bands at 157 k-points) to 18 s (bands at 302 k-points) on 16 vCPUs (AMD EPYC), summing to 50 s.", "BoltzTraP2, band interpolation and Boltzmann transport, 3 runs (8 atoms, 5 bands): from 3 s (302 irreducible k-points) to 5 s (157 irreducible k-points) on 4 vCPUs, summing to 12 s.", "Together these used 15 vCPU-minutes."]}}